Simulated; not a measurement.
{"formula": "CrRh4Zn3", "space_group": "Pmmm", "property": "Bader charges", "method": {"name": "r²SCAN, with Bader's analysis of the density", "program": "our DFT code", "known_error": "In our tests on over 100 crystals, our DFT code's and VASP's mean charges of an element differed by 0.01 e in the median, and by about 0.3 e at most, in perchlorates, where our DFT code's match a calculation with all the electrons."}, "notes": ["Sites are numbered by element in the order of the structure's list, and are given only where an element's atoms differ by 0.05 e or more.", "A Bader charge is not an oxidation state: in a salt it's usually smaller, and in an alloy it also counts how the atoms share the space.", "Our own script averages the atoms' charges, and gives any maximum of the density on a bond between two like atoms of a non-metal or metalloid to those atoms.", "Electrons between the atoms, as in an electride, count as an atom's unless the density has a maximum there.", "The remaining notes are on the crystal's structure and ground state.", "r²SCAN puts the magnetic metals Cr, Fe and Co too low in energy beside many of their compounds, so one that has been made can seem unstable, most of all where that element is among its competing phases.", "r²SCAN can give a metal moments that are too large, or that the real one lacks, and can choose the wrong order."], "structure": {"cell": {"a": 2.995, "b": 4.227, "c": 8.455}, "sites": [["Cr", "1a", 0, 0, 0], ["Rh", "1f", 0.5, 0.5, 0], ["Rh", "1h", 0.5, 0.5, 0.5], ["Rh", "2s", 0.5, 0, 0.2469], ["Zn", "1c", 0, 0, 0.5], ["Zn", "2r", 0, 0.5, 0.2504]], "relaxed_in": "r²SCAN", "starting_structure": "a calculated one from the Alexandria database"}, "values": {"mean_charges_e": {"Cr": 0.99, "Rh": -0.58, "Zn": 0.44}, "charges_of_unlike_sites_e": {"Rh1": -0.66, "Rh2": -0.49, "Rh3": -0.58}, "mean_basin_volumes_Å3": {"Cr": 9.7, "Rh": 16.4, "Zn": 10.6}}, "ground_state": {"method": "r²SCAN", "program": "our DFT code", "energy_above_hull_meV_per_atom": 25, "magnetic_order": "antiferromagnetic"}, "notes_on_the_results": {"notes": ["The remaining notes are on the crystal's structure and ground state.", "The crystal lies 25 meV per atom above another structure of this formula, one built by analogy with a form of HoRh₄Zn₃, in space group P4/mmm."]}, "run_times": {"this_property": ["Our DFT code, r²SCAN single point with Bader charges (32 atoms, 192 k-points, spin-polarised): 1.9 min on 16 vCPUs (AMD EPYC)."]}}